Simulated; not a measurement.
{"formula": "Ti6AgIn5", "space_group": "Cmmm", "property": "magnetic ordering temperature, exchange couplings and magnons", "method": {"name": "r²SCAN linear response, with a classical Monte Carlo", "program": "The DFT code and UppASD 6.0.2"}, "notes": ["The spins are turned slightly, with all the electrons free to relax, and the energy is mapped on E = −Σ J e·e over pairs of unit vectors, so a positive J favours parallel spins.", "The Curie–Weiss temperature is much rougher than an ordering temperature, and can have the wrong sign where couplings compete.", "A coupling's neighbours are the number of such pairs that an atom of its first site has, on average.", "An element's sites are numbered as they come in the structure.", "The remaining notes are on the crystal's structure and ground state.", "r²SCAN can give a metal moments that are too large, or that the real one lacks, and can choose the wrong order."], "caution": "Some of these results are doubtful; see the notes after them.", "values": {"neel_temperature_K": 268, "mean_field_temperature_K": 429, "curie_weiss_temperature_K": 198, "model_keeps_the_order": true, "magnon_bandwidth_meV": 412, "fastest_magnon_speed_km_per_s": 33, "slowest_magnon_speed_km_per_s": 25, "mean_spins_with_what_they_induce_μB": {"Ti1": 1.24, "Ti2": 1.26}, "chief_couplings": [{"pair": "Ti1–Ti2", "distance_Å": 2.95, "neighbours": 4, "spins": "parallel", "J_meV": 32.2}, {"pair": "Ti1–Ti2", "distance_Å": 5.28, "neighbours": 4, "spins": "opposed", "J_meV": 4.9}, {"pair": "Ti2–Ti2", "distance_Å": 2.98, "neighbours": 2, "spins": "parallel", "J_meV": 26.0}, {"pair": "Ti2–Ti2", "distance_Å": 4.16, "neighbours": 1, "spins": "parallel", "J_meV": -10.5}, {"pair": "Ti2–Ti2", "distance_Å": 4.18, "neighbours": 2, "spins": "parallel", "J_meV": -5.2}, {"pair": "Ti2–Ti2", "distance_Å": 4.26, "neighbours": 1, "spins": "opposed", "J_meV": -16.5}, {"pair": "Ti1–Ti1", "distance_Å": 4.18, "neighbours": 2, "spins": "parallel", "J_meV": -8.9}, {"pair": "Ti1–Ti1", "distance_Å": 4.36, "neighbours": 1, "spins": "opposed", "J_meV": -11.6}]}, "structure": {"cell": {"a": 4.185, "b": 12.563, "c": 8.664}, "sites": [["Ti", "4k", 0, 0, 0.2484], ["Ti", "8n", 0, 0.3343, 0.246], ["Ag", "2b", 0.5, 0, 0], ["In", "2c", 0.5, 0, 0.5], ["In", "4i", 0, 0.1603, 0], ["In", "4j", 0, 0.1669, 0.5]], "relaxed_in": "r²SCAN", "starting_structure": "a calculated one from the Alexandria database"}, "ground_state": {"method": "r²SCAN", "program": "dft", "energy_above_hull_meV_per_atom": 0, "magnetic_order": "antiferromagnetic"}, "notes_on_the_results": {"notes": ["In this calculation it is a metal.", "All of one atom's couplings add up to: Ti1 +113, Ti2 +110 meV. In such a sum each counts as positive where it favours this order. The model fades them out between 12 and 24 Å, and each sum is of the faded ones, though the chief couplings are given whole. In the model, parallel spins lie 30 meV per spin above this order, with the structure held.", "In the model this order is stable against every small turn, so no spiral, canting or other order lies lower.", "Couplings that oppose this order cancel 47% of those that favour it. The Monte Carlo's figure is sensitive to errors in that share.", "The magnons are from linear spin-wave theory without anisotropy. The higher magnons would be broadened by the electrons' spin flips.", "The response is on a k-mesh of 400 points, with a smearing of 0.1 eV.", "A metal's distant couplings converge slowly. In our test on 142 metals of up to 16 atoms, by the force theorem, a k-mesh 1.5 times as fine, with the couplings faded out by 36 Å, changed the mean-field temperature by a median 1%. It changed those stiffnesses and magnon speeds that we would give as values by a median 3%, and one in ten by over 14%, and it reversed the order's stability against small turns in 9 of the metals."]}, "run_times": {"this_property": ["r²SCAN single point (12 atoms, 80 k-points, spin-polarised, light settings): 28 s on 4 vCPUs (AMD EPYC).", "r²SCAN single point with exchange couplings (12 atoms, 400 k-points, spin-polarised): 26 min on 16 vCPUs (Intel Xeon).", "UppASD, classical Heisenberg Monte Carlo temperature scan with the model's ground state and spin waves (6 spins and 4,530 couplings per cell, supercells of some thousands of spins): 5.0 min on 4 vCPUs (AMD EPYC).", "Together these used 7.3 vCPU-hours."]}}